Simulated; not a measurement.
{"formula": "BaTh(PO4)2", "space_group": "C2/c", "property": "effective masses", "method": {"name": "r²SCAN without spin–orbit coupling or phonons, as the bare bands' conductivity masses, averaged over each edge's carriers at 300 K", "program": "The DFT code and BoltzTraP2 26.3.1"}, "notes": ["A carrier's mass is the harmonic mean over directions.", "The distance to the next band is the least at one k-point, among the states within 0.1 eV of the edge.", "A density-of-states mass gives the effective density of states at 300 K, and can lie under the conductivity mass where a band isn't parabolic.", "Values are capped at 50 mₑ. A heavier mass is only rough, and the interpolation's noise can make it far too light.", "In reality an actinide's 5f bands are much changed by spin–orbit coupling and by correlation, which are left out, so the figures for any edge that is made of them are only a rough guide.", "Coordinates of k are in the reciprocal axes of the conventional cell.", "The remaining notes are on the crystal's structure and ground state.", "The gap in r²SCAN is typically 20 to 30% too narrow, by our tests.", "With spin–orbit coupling a gap in r²SCAN is usually too narrow, so it needn't be nearer the real one than the gap without."], "caution": "Some of these results are doubtful; see the notes after them.", "values": {"electron_mass_mₑ": 40, "electron_masses_by_direction_mₑ": {"along c": 18, "along b": "over 50", "normal to the bc plane": "over 50"}, "electron_density_of_states_mass_mₑ": 28, "effective_density_of_conduction_states_at_300_K_per_cm3": 3.7e+21, "conduction_bottom_at": "Γ", "distance_to_the_next_conduction_band_eV": 0.0, "hole_mass_mₑ": 6.3, "hole_masses_by_direction_mₑ": {"along b": 4.1, "at 3° from c": 5.2, "at 3° from the normal to the bc plane": 28}, "hole_density_of_states_mass_mₑ": 6.9, "effective_density_of_valence_states_at_300_K_per_cm3": 4.6e+20, "valence_top_at": "zone-boundary point k = (1, 0, 0)", "distance_to_the_next_valence_band_eV": 0.0}, "structure": {"cell": {"a": 12.769, "b": 5.453, "c": 9.544, "beta": 101.76}, "sites": [["Ba", "4c", 0.25, 0.25, 0], ["Th", "4e", 0, 0.1774, 0.25], ["P", "8f", 0.0919, 0.2654, 0.6089], ["O", "8f", 0.0267, 0.1905, 0.9116], ["O", "8f", 0.1112, 0.4819, 0.1801], ["O", "8f", 0.1274, 0.2775, 0.4641], ["O", "8f", 0.1537, 0.0603, 0.7034]], "relaxed_in": "r²SCAN", "starting_structure": "a calculated one from the Materials Project"}, "ground_state": {"method": "r²SCAN", "program": "dft", "energy_above_hull_meV_per_atom": 0, "magnetic_order": "none"}, "notes_on_the_results": {"notes": ["Electrons, whose edge lies at Γ: 18.1 mₑ along c, 97 along b and 120 normal to the bc plane, with a harmonic mean of 40.5. Their density-of-states mass, with all bands and valleys, is 27.8 mₑ. At the edge's own wavevector, the next band lies 0.09 eV higher. Among the states within 0.1 eV of the edge, that vertical distance falls to zero.", "HSE06 puts the conduction bottom at zone-boundary point k = (1, 0, 0), so the electrons' masses may differ from these.", "With spin–orbit coupling the conduction bottom is at the zone-boundary point k = (1, 0, 0), so the electrons' masses may differ from these."], "on_the_method": {"known_error": "We have no test on bands as narrow as its electrons' and holes', whose masses depend strongly on the functional, and whose real carriers often hop as small polarons."}}, "run_times": {"this_property": ["r²SCAN single point with band energies, 4 runs (24 atoms, 30 k-points): from 12 s (bands at 57 k-points) to 45 s (bands at 320 k-points) on 16 vCPUs (AMD EPYC), summing to 2.0 min.", "BoltzTraP2, band interpolation and Boltzmann transport (24 atoms, 20 bands, 306 irreducible k-points): 8 s on 4 vCPUs (AMD EPYC).", "Together these used 32 vCPU-minutes."]}}